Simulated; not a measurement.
{"step": "W(CO)* → W* + CO*", "face": "W(110)", "about": "Part of a network of reactions for the thermal atomic layer deposition of W on itself. The slab was cut from the crystal at rev-vdW-DF2's lattice (a = 3.172 Å), and is 6.7 Å thick, with its lowest 50% of atoms held. In rev-vdW-DF2's tests of this slab with Cl, CO and an adatom, a finer k-mesh than the energies' moved an energy of adsorption by up to 0.04 eV (2.1%), a wider cell (where the site was the same) by 0.010 eV (0.5%), and more held layers by 0.02 eV (0.8%), where the percentages are of those energies' mean size.", "method": "Plane-wave PAW DFT in our DFT code. rev-vdW-DF2 made the structures and vibrations, from starts that learned potentials proposed, and r²SCAN+rVV10, optB88-vdW and RPBE are single points on those structures. optB88-vdW is close kin to rev-vdW-DF2, so their agreement shows little, and RPBE has no dispersion, so it binds large fragments too weakly. A star marks what is adsorbed. Each fragment is alone in its cell on a clean face, where a film that grows is crowded and rough. Energies are electronic, with no zero-point energy unless they say so. The slab is W64, with its lowest 32 atoms held, in a cell of 1.14 nm² by 22.5 Å, with a dipole correction. Its k-mesh is 3×3 for structures and 3×3 for energies, which are extrapolated from a Gaussian smearing of 0.2 eV. Each energy had a search for lower electronic states. rev-vdW-DF2's also tested for a magnet, and the other methods have spin only where it found one. Wavenumbers are with the slab held still, so by the reduced mass the stretch of a bond to one of its atoms is too low, by up to about half where that atom is much the lighter. Reactants and products are each at their lowest found, and apart, from runs that aren't among those timed here. Atoms count as bonded within 1.22 times the sum of their covalent radii plus 0.1 Å, and hollows of different stacking aren't told apart.", "search": "The learned potential PET-MAD began 18 scans and 40 guesses with the bonds half made, and refined the lowest, which it also tried at 24 other places. Another learned potential climbed from 32 copies of the lowest tops. DFT tried 4 of the lowest paths, and a lower one may exist. Moves between sites and conformers are taken to be faster than the step. One calculator jumped between all these structures, which is the likely cause of any warning on its trajectory's energy.", "known_errors": ["Against 15 barriers of small molecules on Ru, Rh, Ir and NiAl, derived from measurements (three are those of functionals that match molecular beams, one of them RPBE), the mean absolute error was 0.41 eV (46% of the mean size) in rev-vdW-DF2, 0.50 (55%) in r²SCAN+rVV10, 0.35 (39%) in optB88-vdW and 0.16 (18%) in RPBE. On average rev-vdW-DF2 put the 7 from the gas 0.56 eV (77%) too low, the 5 splittings on the surface 0.29 eV (31%) too low and the 3 recombinations 0.28 eV (22%) too high. In rev-vdW-DF2, 29 differences between them of over 0.2 eV (0.87 on average) were 58% off, and 86% had the right sign. So rev-vdW-DF2 missed our pass mark (0.2 eV and 25%, with differences under 50% off and 85% right in sign). RPBE met it. Trends between faces are barely tested. No measured case had a halogen, a precursor or a large ligand, or was on Mo or a silicide.", "In all 26 whole reactions that were checked against tabulated enthalpies (of metal halides, carbonyls and RuO₄), all four methods put the way from the gaseous precursor to the film too far uphill, by a mean 1.6 to 1.9 eV a molecule (47% to 57% of the mean size). Their spread doesn't show this error, and how it's shared among the steps is unknown.", "A random 162 steps were searched again on PET-MAD alone, about three times as hard and from another seed. In rev-vdW-DF2 its top was over 0.1 eV lower (about 14% of a typical barrier) in 24, and that much higher in 11. Only 10 of the lower ones were converged saddles that lead to the products, and those were at most 0.5 eV lower.", "As a test of the program alone, VASP made r²SCAN+rVV10 single points on the same structures for 1099 steps of smaller fragments without spin. Its barriers differed from our DFT code's by a mean 0.004 eV (0.6% of their mean size), and by at most 0.03."], "outcome": "The top is a saddle that was converged on DFT's forces, with a negative curvature along its mode. DFT relaxations from its two sides gave the structures before and after it. Those could stop at 0.05 eV/Å, so either may be a shelf and no true minimum.", "top_above_the_reactants_eV": {"rev-vdW-DF2": 0.12, "r²SCAN+rVV10": 0.18, "optB88-vdW": 0.1, "RPBE": 0.07, "range": "0.11 eV, 94% of their mean size (0.08 eV without RPBE)"}, "reaction_energy_eV": {"rev-vdW-DF2": 0.05, "r²SCAN+rVV10": 0.0, "optB88-vdW": 0.08, "RPBE": 0.14, "range": "0.14 eV, of values near zero (0.08 eV without RPBE)", "signs": "too near zero to tell"}, "rates": {"about": "By transition-state theory, at kT/h over the highest in free energy of the top and the two sides, with no tunnelling, diffusion or count of equivalent paths. Where two fragments meet, a constant is per site, and is to be multiplied by both coverages. The adsorbate's atoms vibrate harmonically on a rigid slab, with imaginary modes and those under 50 cm⁻¹ raised to that, which understates the entropy of what is loosely bound.", "°C": [200, 300, 400], "forward": {"rev-vdW-DF2_zero_point_change_to_the_top_eV": 0.0, "rev-vdW-DF2_prefactor_over_the_top_at_300_°C_per_s": "7.0e+12", "log10_rate_constant_per_s": {"rev-vdW-DF2": [11.6, 11.8, 12.0], "r²SCAN+rVV10": [10.9, 11.3, 11.5], "optB88-vdW": [11.8, 12.0, 12.2], "RPBE": [11.8, 12.1, 12.3], "range": [0.9, 0.8, 0.8], "range_without_RPBE": [0.9, 0.7, 0.7]}}, "backward": {"rev-vdW-DF2_zero_point_change_to_the_top_eV": 0.02, "rev-vdW-DF2_prefactor_over_the_top_at_300_°C_per_s": "5.4e+12", "log10_rate_constant_per_s": {"rev-vdW-DF2": [11.8, 12.0, 12.1], "r²SCAN+rVV10": [10.6, 11.0, 11.2], "optB88-vdW": [12.4, 12.5, 12.5], "RPBE": [13.0, 13.1, 13.1], "range": [2.4, 2.1, 1.9], "range_without_RPBE": [1.8, 1.5, 1.3]}}}, "in_rev-vdW-DF2": {"apart": {"W(CO)*": "W to 4 W; C to 1 W", "W*": "W to 4 W", "CO*": "C to 2 W; O to 1 W"}, "along_the_path": {"before": {"eV_against_the_top_on_the_structures_mesh": -0.12, "parting_W1–C2_Å": 2.19, "bonded": "W to 4 W; C to 1 W"}, "top": {"eV_against_the_top_on_the_structures_mesh": 0.0, "parting_W1–C2_Å": 2.79, "bonded": "W to 4 W; C to 1 W"}, "after": {"eV_against_the_top_on_the_structures_mesh": -0.03, "parting_W1–C2_Å": 3.39, "bonded": "W to 4 W; C to 1 W"}}, "at_the_top": {"bonds_to_the_slab_Å": {"W1–W(s)": [2.46, 2.46, 2.79, 2.79], "C2–W(s)": [2.0]}, "own_bonds_Å": {"C2–O3": 1.17}, "bader_charge_e": -0.58, "bader_charges_e": {"W1": -0.05, "C2": 0.58, "O3": -1.12}, "work_function_eV": {"clean": 5.02, "with_it": 4.81}, "d_band_centre_of_the_bonded_atoms_when_clean_eV": 0.0, "largest_move_of_a_slab_atom_Å": 0.2, "wavenumbers_cm-1": "54i 48 62 116 186 387 414 438 1848", "structure_Å": "W1 0.00 0.00 1.85; C2 -2.27 1.60 2.13; O3 -2.44 1.72 3.29; W(s) 0.92 1.34 0.01; W(s) 1.78 -1.26 0.12; W(s) -1.84 1.30 0.20; W(s) -0.95 -1.31 0.01"}}, "notes": ["In RPBE the top lies below the reactants or the products, so the barrier is only the rise to the higher of those."], "run_times": ["a search for a fragment's poses with the learned potential PET-MAD (67 atoms): 217 s on 16 vCPUs (AMD EPYC).", "a search for a step's saddles with the learned potential PET-MAD (67 atoms): 368 s on 16 vCPUs (Intel Xeon).", "rev-vdW-DF2 search for a saddle and its ends in our DFT code, with the learned potential PET-MAD choosing the steps, 2 runs (67 atoms): 718 to 1,925 s each on 16 vCPUs (Intel Xeon).", "rev-vdW-DF2 relaxation of a slab in our DFT code (64 atoms): 78 s on 16 vCPUs (Intel Xeon).", "rev-vdW-DF2 single point on a slab in our DFT code, with a search for lower electronic states, 3 runs (64 to 67 atoms): 35 to 406 s each on 16 vCPUs (AMD EPYC).", "r²SCAN+rVV10 single point on a slab in our DFT code, with a search for lower electronic states, 2 runs (64 to 67 atoms): 125 to 196 s each on 16 vCPUs (AMD EPYC, Intel Xeon).", "optB88-vdW single point on a slab in our DFT code, with a search for lower electronic states, 2 runs (64 to 67 atoms): 75 to 78 s each on 16 vCPUs (AMD EPYC).", "RPBE single point on a slab in our DFT code, with a search for lower electronic states, 2 runs (64 to 67 atoms): 36 to 42 s each on 16 vCPUs (AMD EPYC).", "searches for saddles and their ends with a learned potential, and not DFT (67 atoms): 33 s on one shared H100.", "rev-vdW-DF2 force constants of an adsorbate by finite differences in our DFT code (67 atoms): 704 s on 16 vCPUs (AMD EPYC)."]}